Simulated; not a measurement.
{"formula": "SiO2", "space_group": "C2/c", "property": "electric field gradients and quadrupole couplings", "method": {"name": "r²SCAN", "program": "dft", "known_error": "In our tests on 74 crystals, 83 quadrupole couplings of various elements lay typically 10% from the measured ones, and within 25% four times in five, though small ones can be far off."}, "notes": ["The gradients are for atoms at rest. Vzz is the tensor's principal value of largest size. A coupling is the size of eQVzz/h, for the isotope's tabulated quadrupole moment Q (Stone, IAEA, INDC(NDS)-0833, 2021). A site's number counts its element's sites in the structure's order.", "The remaining notes are on the crystal's structure and ground state.", "A crystal with this formula and space group has been made, but this one began from another, predicted structure, and needn't have the same arrangement of atoms.", "The gap in r²SCAN is typically 20 to 30% too narrow, by our tests."], "caution": "The crystal's structure or ground state is in some doubt; see the notes after the results.", "structure": {"cell": {"a": 10.795, "b": 8.566, "c": 5.103, "beta": 114.13}, "sites": [["Si", "8f", 0.1575, 0.1003, 0.8659], ["O", "4c", 0.25, 0.25, 0], ["O", "4e", 0, 0.8488, 0.25], ["O", "8f", 0.1902, 0.0355, 0.6043]], "relaxed_in": "r²SCAN", "starting_structure": "a calculated one from the Alexandria database"}, "values": {"sites": {"Si": {"Vzz_1e21_V_per_m2": 0.56, "asymmetry": 0.48}, "O1": {"Vzz_1e21_V_per_m2": 10.3, "asymmetry": 0.02, "Vzz_axis": "towards a neighbouring Si", "isotope": "17O", "quadrupole_coupling_size_MHz": 6.35, "highest_NQR_line_MHz": 1.91}, "O2": {"Vzz_1e21_V_per_m2": 9.24, "asymmetry": 0.13, "Vzz_axis": "at 16° to its shortest bond (to Si)", "isotope": "17O", "quadrupole_coupling_size_MHz": 5.72, "highest_NQR_line_MHz": 1.71}, "O3": {"Vzz_1e21_V_per_m2": 9.12, "asymmetry": 0.18, "Vzz_axis": "at 18° to its shortest bond (to Si)", "isotope": "17O", "quadrupole_coupling_size_MHz": 5.65, "highest_NQR_line_MHz": 1.68}}}, "ground_state": {"method": "r²SCAN", "program": "dft", "energy_above_hull_meV_per_atom": 19, "magnetic_order": "none"}, "notes_on_the_results": {"notes": ["By Löwdin's projections, O1's p orbital along the axis of Vzz holds 1.59 electrons, and the two across it 1.83 each on average; O2's p orbital along the axis of Vzz holds 1.60 electrons, and the two across it 1.82 each on average; O3's p orbital along the axis of Vzz holds 1.59 electrons, and the two across it 1.82 each on average. These counts move charge from anions to cations, so they compare only between sites with like neighbours, and to about 0.03 electron. In our tests such counts followed large changes of a gradient, but not always those of about 10%.", "The remaining notes are on the crystal's structure and ground state.", "The crystal lies 19 meV per atom above another structure of this formula, a measured one (COD 9005017) in space group P3_221."]}, "run_times": {"this_property": ["r²SCAN single point with electric field gradients (12 atoms, 180 k-points): 14 s on 4 vCPUs (Intel Xeon).", "r²SCAN single point (12 atoms, 180 k-points): 21 s on 4 vCPUs (Intel Xeon).", "Together these used 2.3 vCPU-minutes."]}}